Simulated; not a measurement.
{"formula": "SnBrCl", "space_group": "Pnma", "property": "lattice thermal conductivity", "of": {"temperature_K": 600}, "method": {"name": "the phonons' Boltzmann equation with three-phonon, four-phonon and isotope scattering, and wave-like tunnelling between branches, on forces from r²SCAN+rVV10", "program": "The DFT code, phono3py 4.13 and FourPhonon 1.3, with our own scripts for the force constants", "known_error": "In our tests near 300 K, some in PBEsol, crystals that were too anharmonic for this method or had imaginary modes came out at 0.3 to 4 times the measured value."}, "notes": ["The crystal is taken as perfectly ordered, and any mixing of its elements on one kind of site, as in a solid solution, would usually lower the conductivity, and greatly if their masses differ widely.", "Wavevectors q are in the reciprocal axes of the conventional cell.", "The values leave out spin–orbit coupling.", "The remaining notes are on the crystal's structure and ground state.", "The gap of a halide in r²SCAN+rVV10 is typically 25 to 35% too narrow, by our tests."], "caution": "Some of these results are doubtful; see the notes after them.", "values": {"conductivity_W_per_m_K": null}, "structure": {"cell": {"a": 8.3, "b": 4.18, "c": 9.817}, "sites": [["Sn", "4c", 0.1406, 0.25, 0.162], ["Br", "4c", -0.0038, 0.25, 0.6736], ["Cl", "4c", 0.3489, 0.25, 0.445]], "relaxed_in": "r²SCAN+rVV10", "starting_structure": "a calculated one from the Materials Cloud three-dimensional crystals database, as copied in the data set Massive Atomic Diversity"}, "ground_state": {"method": "r²SCAN+rVV10", "program": "dft", "energy_above_hull_meV_per_atom": 0, "magnetic_order": "none"}, "notes_on_the_results": {"notes": ["The conductivity isn't settled, since in displacements as large as thermal motion's at 600 K the cubic forces are 33.4% of the harmonic ones, and we trust force constants of the lattice at rest only up to 30%. The fitted force constants give no imaginary phonon.", "Its phonons' widths are on average 33.0% of their frequencies, counting none as over 100%, where we trust this perturbation theory only up to 8%. Without four-phonon scattering, whose calculated rates are unsure once they are so high, the mean width would be 21.6%. Much of the heat would pass by tunnelling between modes, which this method overestimates in a crystal of weakly bound layers, chains or molecules. The solution itself came to 0.40 W/(m K), as a mean over directions. That and the figures below may be far off, and count as no values. In our tests, crystals that were too anharmonic mostly came out at 0.4 to 0.9 times their measured conductivities, but CuI at 4 times. The force constants were fitted to the forces in 118 randomly displaced supercells, with Born charges found by perturbation theory with r²SCAN.", "By direction, the solution came to 0.28 W/(m K) along a, 0.59 along b and 0.33 along c. The lowest isn't settled, since much of it is tunnelling between modes, which this method overestimates across weakly bound layers or chains. The middle principal value, 0.33, may be too high, since 70% of it is tunnelling between modes, which this method overestimates across weakly bound chains or molecules.", "The heat capacity is 1.45 MJ/(m³ K). In displacements as large as classical thermal motion's, the cubic forces are 33% of the harmonic ones. The strongest bonds set that figure, which says little of a loosely held atom. Over all the modes, most of which carry little heat, the phonons' widths are on average 33.0% of their frequencies, and would be 21.6% without four-phonon scattering. Four-phonon collisions make 32% of the scattering of those that carry the heat.", "Half of the heat is carried by phonons below 22 cm⁻¹, and nine tenths below 82, in a spectrum that reaches 245. Half is carried by free paths of over 4.8 nm, in modes that hold 0.66% of the heat capacity. Half is carried by phonons that are faster than 1.4 km/s, and half by those that live longer than 2.9 ps. These medians follow whichever modes still carry the heat, so more scattering can raise them.", "By frequency, in steps of 20 cm⁻¹ from zero, the shares of the heat are 42, 31, 11, 5, 2, 2, 1 and 1%, with 4% above 160. By branch, counted from the lowest at each wavevector, the first 6 carry 26, 23, 20, 4, 3 and 2%, and the other 30 together 23%.", "These are the 8 modes with the largest shares of the heat on this mesh of 735 wavevectors, each with its number of equivalent wavevectors, its frequency, speed and lifetime, and their joint share: branch 3 at q = (0, 1/15, 0), ×2, 16 cm⁻¹, 2.9 km/s, 9.9 ps, 3.4%; branch 1 at q = (0, 0, 1/7), ×2, 9 cm⁻¹, 1.7 km/s, 24 ps, 2.6%; branch 3 at q = (0, 1/15, 1/7), ×4, 21 cm⁻¹, 2.8 km/s, 4.7 ps, 2.4%; branch 2 at q = (1/7, 0, 0), ×2, 10 cm⁻¹, 1.6 km/s, 18 ps, 2.2%; branch 2 at q = (1/7, 1/15, 1/7), ×8, 14 cm⁻¹, 1.4 km/s, 8.3 ps, 2.2%; branch 1 at q = (0, 1/15, 1/7), ×4, 10 cm⁻¹, 1.5 km/s, 14 ps, 2.0%; branch 1 at q = (1/7, 1/15, 1/7), ×8, 13 cm⁻¹, 1.5 km/s, 6.7 ps, 2.0%; branch 3 at q = (1/7, 0, 1/7), ×4, 19 cm⁻¹, 2.2 km/s, 5.4 ps, 1.9%. The modes nearest Γ also stand for the longer waves that the mesh misses, so their shares, and those of the lowest frequencies, depend on the mesh. The four-phonon rates are sampled at random, so the lifetime and share of a mode that is scattered mostly that way can be far off.", "It would be 21% higher without four-phonon scattering, the same with one isotope of each element, and the same by relaxation times, which treat every collision as resisting the flow. Tunnelling between modes gives 63% of it, or 0.25 W/(m K), which is left out of the shares of the heat above. Our own correction for the longest sound waves, which phono3py's mesh samples poorly, gives 5% of the conductivity. In grains of 100 nm, whose walls scatter every phonon, it is 0.39 W/(m K), or 98% as much. That includes 0.25 W/(m K) of tunnelling, which was calculated again with the walls' scattering added to the modes' widths. Of the heat in those grains, tunnelling aside, half is carried below 24 cm⁻¹ and nine tenths below 88, and the lowest three branches carry 66%. Tunnelling isn't calculated again for the mean values without four-phonon scattering and with one isotope of each element, but is held at 0.25 W/(m K).", "By the fitted force constants, the lowest optical mode at Γ is 27 cm⁻¹, moving the atoms mostly along b, with 95% of its kinetic energy on Sn; and the lowest mode of the waves that double the cell, at q = (0, 0, 1/2), is 23 cm⁻¹, moving the atoms mostly along b, with 81% of its kinetic energy on Sn and 14% on Br. Under 40 cm⁻¹ the fit can be off by tens of cm⁻¹, and can hide a weak instability. A mode can be low because its atoms are heavy, so these shares needn't show which atom is held most loosely.", "At 600 K its phonons are strongly damped. Heat then also shifts their frequencies, which is left out, and can change the value by a third or more.", "A separate calculation of its harmonic spectrum, by frozen waves, found no imaginary mode at its own wavevectors."]}, "run_times": {"this_property": ["Drawing of randomly displaced supercells: 2 s on 4 vCPUs (AMD EPYC).", "r²SCAN+rVV10 single point, 4 runs: from 17 s to 22 s (both of those: 60 atoms, 1 k-point) on 4 vCPUs (AMD EPYC), summing to 77 s.", "r²SCAN+rVV10 single point, 118 runs: from 7 s (36 atoms, 2×2×2 k-mesh) to 24 s (60 atoms, 2×2×2 k-mesh) on 16 vCPUs (AMD EPYC), summing to 25 min.", "r²SCAN DFPT permittivity and Born charges with their ground state (12 atoms, 60 k-points, further k-points of its own for the field's response): 76 s on 4 vCPUs (Intel Xeon Platinum 8488C).", "phono3py and FourPhonon, phonon Boltzmann transport with three-phonon scattering and randomly sampled four-phonon processes, after a fit of force constants to given forces (12 atoms, 735 three-phonon q-points): 4.2 min on 16 vCPUs (Intel Xeon).", "Together these used 8.0 vCPU-hours."]}}